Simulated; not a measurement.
{"formula": "Rb3As", "space_group": "P6_3/mmc", "property": "Seebeck coefficient against doping and temperature", "of": {"carriers": "holes"}, "method": {"name": "Boltzmann equation at a constant relaxation time, on HSE06's bands with spin–orbit coupling, as our own script fitted them to its levels and r²SCAN's", "program": "The DFT code and BoltzTraP2 26.3.1", "known_error": "In our tests on 16 doped crystals with gaps under 1 eV in r²SCAN, it missed 66 measured coefficients by 20 μV/K in the median, and nine in ten by under 70. Our checks add no k-points between the lines that a note describes, so a value can occasionally be off by several times what they show, above all where many bands cross near an edge, as in a supercell."}, "notes": ["The undoped values hang on the gap, and the coefficient above all on the assumption that electrons and holes have the same relaxation time. At 300 K they hold only for a perfect crystal, since a real one's defects can outnumber so few carriers.", "Each mass is that of one parabolic band with as many holes and the same conductivity or Seebeck coefficient. Those are of the holes alone, and count the undoped crystal's own among them.", "The values without an axis are for grains of all orientations side by side.", "While one sign of carrier conducts, the coefficient depends on how the relaxation time changes with energy, and not on its length. The second set of values has scattering in proportion to the density of states, which in doped crystals missed measurements by more, nearly always falling short, and sometimes had the wrong sign.", "Doping only moves the Fermi level in the static crystal's bands, which is crude at 10²¹ per cm³. Phonon drag and polarons are left out, and whether the crystal can be so doped or so heated isn't calculated."], "caution": "Some of these results are doubtful; see the notes after them.", "structure": {"cell": {"a": 6.023, "c": 10.624}, "sites": [["Rb", "2b", 0, 0, 0.25], ["Rb", "4f", "1/3", "2/3", 0.5818], ["As", "2c", "1/3", "2/3", 0.25]], "relaxed_in": "r²SCAN+rVV10", "starting_structure": "a calculated one from the Materials Project"}, "values": {"net_doping_per_cm3": [1e+18, 1e+19, 1e+20, 1e+21], "seebeck_coefficient_microvolt_per_K": {"300 K": [704, 511, 315, 133], "600 K": [-259, 133, 374, 186], "900 K": [-191, -188, 165, 213]}, "seebeck_coefficient_with_scattering_by_density_of_states_microvolt_per_K": {"300 K": [null, 428, 243, 79], "600 K": [-268, -384, -272, 136], "900 K": [-156, -182, -305, -158]}, "seebeck_coefficient_by_axis_microvolt_per_K": {"a": {"300 K": [693, 498, 302, 121], "600 K": [-254, 157, 363, 174], "900 K": [-192, -188, 167, 203]}, "c": {"300 K": [738, 546, 349, 160], "600 K": [-267, null, 397, 210], "900 K": [-189, -188, 162, 229]}}, "conductivity_over_relaxation_time_1e18_per_ohm_m_s": {"300 K": [0.01, 0.1, 1.0, 8.1], "600 K": [0.21, 0.11, 0.6, 5.3], "900 K": [1.4, 1.0, 0.63, 3.9]}, "conductivity_over_relaxation_time_by_axis_1e18_per_ohm_m_s": {"a": {"300 K": [0.011, 0.11, 1.1, 8.4], "600 K": [0.19, 0.11, 0.61, 5.2], "900 K": [1.3, 0.94, 0.59, 3.7]}, "c": {"300 K": [0.0079, 0.079, 0.79, 7.4], "600 K": [0.26, 0.12, 0.6, 5.6], "900 K": [1.7, 1.2, 0.71, 4.5]}}, "undoped_seebeck_coefficient_microvolt_per_K": {"300 K": -533, "600 K": -265, "900 K": -190}, "undoped_seebeck_coefficient_with_scattering_by_density_of_states_microvolt_per_K": {"300 K": -575, "600 K": -245, "900 K": -153}, "undoped_seebeck_coefficient_by_axis_microvolt_per_K": {"a": {"300 K": -511, "600 K": -262, "900 K": -191}, "c": {"300 K": -566, "600 K": -268, "900 K": -188}}, "undoped_conductivity_over_relaxation_time_1e18_per_ohm_m_s": {"300 K": 0.0023, "600 K": 0.27, "900 K": 1.5}, "undoped_conductivity_over_relaxation_time_by_axis_1e18_per_ohm_m_s": {"a": {"300 K": 0.002, "600 K": 0.24, "900 K": 1.3}, "c": {"300 K": 0.0028, "600 K": 0.33, "900 K": 1.7}}, "undoped_carriers_of_each_sign_per_cm3": {"300 K": 1.2e+16, "600 K": 1.7e+18, "900 K": 1e+19}, "fermi_level_below_the_valence_band_top_eV": {"300 K": [-0.15, -0.09, -0.03, 0.04], "600 K": [-0.33, -0.25, -0.13, 0.0], "900 K": [-0.42, -0.39, -0.25, -0.06]}, "conductivity_mass_in_electron_masses": {"300 K": [2.7, 2.7, 2.8, 3.5], "600 K": [4.6, 4.6, 4.7, 5.3], "900 K": [6.5, 6.5, 6.6, 7.2]}, "seebeck_mass_in_electron_masses": {"300 K": [5.3, 5.3, 5.3, 5.1], "600 K": [4.6, 4.6, 4.6, 4.3], "900 K": [3.9, 3.9, 3.9, 3.7]}, "highest_power_factor_over_relaxation_time_1e10_W_per_m_K2_s": {"300 K": 15, "600 K": 18, "900 K": 18}, "doping_at_that_power_factor_per_cm3": {"300 K": 6e+20, "600 K": 9e+20, "900 K": 1e+21}, "seebeck_coefficient_at_that_power_factor_microvolt_per_K": {"300 K": 176, "600 K": 193, "900 K": 213}, "gap_of_these_bands_eV": 0.39}, "ground_state": {"method": "r²SCAN+rVV10", "program": "dft", "energy_above_hull_meV_per_atom": 0, "magnetic_order": "none"}, "notes_on_the_results": {"notes": ["The bands are r²SCAN's, corrected by a fit to HSE06's own levels at 38 k-points. Near the edges the fit misses a point that is left out of it by about 4 meV, on average.", "The bands have a gap of 0.39 eV, against a gap of 0.20 eV in r²SCAN with spin–orbit coupling.", "Within 0.3 eV of their top, the valence bands have maxima at M (3 valleys), at H (2 valleys, 0.03 eV lower), at L (3 valleys, 0.08 eV lower) and at M (3 valleys, 0.29 eV lower). Valleys with a barrier of under 15 meV between them count as one. Where two bands cross, the interpolation can make the crossing look like a valley.", "The sums count the calculated bands' states within 1.2 eV of the band edges, with BoltzTraP2's limit on the Fermi function's argument (fd._FD_XMAX) set to 60. For the second set, our script finds the mean squared velocity at each energy in bins of 0.005 meV, on up to eight randomly shifted k-meshes.", "BoltzTraP2 interpolated the bands from 135 k-points that symmetry leaves distinct, and misses further points near the edges by about 1 meV. The crystal's lattice planes lie up to 10.6 Å apart, so each k-point near a band edge was put on a line of 16 across the zone, at right angles to those planes. As a check, the sums were repeated with lines of half as many, and with a Fourier series that is smoother from one line to the next, each time with other random shifts. That changes the given tables of Seebeck coefficients and conductivities by 5% or less, with a coefficient's size taken as at least 86 μV/K and at most 500. Any that it changes by over 5%, or doesn't give, is null, as is an axis's coefficient wherever its conductivity is. So is any mass or power factor that rests on one, or itself changes by over 10%, or whose best doping isn't settled.", "The undoped crystal's own electrons and holes change the coefficient by 10 μV/K or more up to 10¹⁹ per cm³ at 600 K and up to 10²⁰ at 900 K, and the second set's often at heavier doping and lower temperature too. Those values, of which some even have their sign reversed, hang on the gap, and on giving electrons and holes the same relaxation time.", "The highest power factor is sought among the dopings of 10¹⁷ to 10²¹ per cm³ that give the coefficient the carriers' own sign, and leave the Fermi level within 0.5 eV of the gap. At 900 K it is still rising at one of those limits.", "The remaining notes are on the crystal's structure and ground state.", "In r²SCAN+rVV10, a gap as narrow as this crystal's is often half the real one, or less."]}, "run_times": {"this_property": ["r²SCAN single point, 2 runs (8 atoms): 6 s (48 k-points) and 9 s (144 k-points) on 4 vCPUs (AMD EPYC).", "r²SCAN single point with band energies, 2 runs (8 atoms, 75 k-points): 8 s (bands at 18 k-points) and 11 s (bands at 56 k-points) on 4 vCPUs (AMD EPYC).", "r²SCAN+SOC single point with band energies, 4 runs (8 atoms, 75 k-points): from 7 s (bands at 10 k-points) to 16 s (bands at 54 k-points) on 16 vCPUs (AMD EPYC), summing to 41 s.", "Gaussian-process model of a hybrid's correction to the bands, 3 runs: 1 s each on 4 vCPUs (AMD EPYC), summing to 3 s.", "HSE06+SOC single point with band energies, 2 runs (8 atoms, 18 k-points, light settings): 1.9 min (bands at 14 k-points) and 2.5 min (bands at 18 k-points) on 16 vCPUs (AMD EPYC).", "r²SCAN+SOC single point with band energies (8 atoms, 75 k-points, bands at 96 k-points): 2.6 min on 16 vCPUs (Intel Xeon).", "BoltzTraP2, band interpolation and Boltzmann transport, 3 runs (8 atoms, 8 bands): from 6 s (99 irreducible k-points) to 7 s (135 irreducible k-points) on 4 vCPUs (AMD EPYC), summing to 20 s.", "BoltzTraP2, band interpolation and search for valleys (8 atoms, 8 bands, 45 irreducible k-points): 2 s on 4 vCPUs (AMD EPYC).", "Together these used 2.1 vCPU-hours."]}}